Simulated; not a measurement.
{"title": "On CdF₂(111), one Cd atom takes 2 H in exchange for the surface's halide", "sort": "ligand exchange", "process": "A model of a step in thermal atomic layer etching. Materials and reagents are varied systematically, so this pair needn't be a known or workable etch.", "surface": "CdF₂(111). The reacting atom is one of the top Cd atoms, chosen for its low coordination. It starts with 7 F as neighbours, of which no F is terminal.", "notation": "Each energy is that of its equation's right side less the left, so it's negative where energy is released. What isn't in square brackets is a gas.", "series": [{"series": "On fluorides and fluorinated surfaces, a metal atom takes 2 H in exchange for the surface's halide", "what_changes": "the surface", "here": "CdF₂(111)"}, {"series": "On the (111) face of a fluorite difluoride, a metal atom takes 2 H in exchange for the surface's halide", "what_changes": "the compound", "here": "CdF₂"}, {"series": "On CdF₂(111), one Cd atom takes 2 of an anionic ligand in exchange for the surface's halide", "what_changes": "the ligand", "here": "H"}, {"series": "On CdF₂(111), one Cd atom takes one H after another", "what_changes": "their number", "here": 2}, {"series": "On fluorides and fluorinated surfaces, a metal atom takes as many H as its valence", "what_changes": "the surface", "here": "CdF₂(111)"}], "method": {"slab": "The slab was cut from the crystal, at r²SCAN+rVV10's lattice, as a stoichiometric and nonpolar one whose ending the learned potential PET-MAD chose. Both its sides were relaxed in r²SCAN+rVV10 before its lowest atoms were held. For this record DFT relaxed all but the 24 held atoms of the slab's 108 (Cd₃₆F₇₂), in a periodic cell of 13.14 by 13.14 Å at 60° (1.50 nm²) that is 27.5 Å high.", "dft": "Plane-wave PAW DFT in our DFT code, with a cutoff of 570 eV (around which the plane waves fade out), the Γ point alone, Gaussian smearing of 0.02 eV and a dipole correction. Each gas is one molecule in a box, at the same cutoff. Structures were converged on r²SCAN+rVV10's own forces, to 0.03 eV/Å unless a doubt says otherwise, by our optimiser, in which a learned potential only chooses the next point. Each energy is then a single point with a search for lower electronic states, magnetic ones included. The values in HSE06-D3(BJ), rev-vdW-DF2, RPBE and ωB97M-V are such single points on r²SCAN+rVV10's structures, and not those methods' own minima or saddles. RPBE has no dispersion term, so can put a state that dispersion binds, as it does a large adsorbed molecule, far too high.", "search": "Each changed surface was searched with the potential PET-MAD-S 1.6, learned from r²SCAN without spin, with D3(BJ) added, in 144 to 480 relaxations from random starts, short hot dynamics, ligands placed anew and hops of anions. Only forms in which every ligand is whole and bonded to the reacting atom, and no other metal atom has moved by over 1.6 Å, were counted. Those counts include a deeper search, from new starts and with more moves of anions, for the surface without its Cd atom and 2 F. The vacancy was also searched without the limit on moves, which gained 0.1 eV at most. Molecules' shapes and spins were searched with the learned potential OrbMol-v2. DFT relaxed the lowest one or few of each, and its own lowest is given. A lower form may exist.", "crystal": "The bulk crystal is CdF₂ in the space group Fm-3m, relaxed in r²SCAN+rVV10, with a 7×7×7 mesh of k-points."}, "known_errors": ["This sort missed our check against the temperatures at which chlorosilanes and TiCl₄ begin to etch fluoride powders, which tests only an order. Over 17 cases, the energy of an atom's whole removal from one flat face in r²SCAN+rVV10 put 28 of 38 like pairs (74%) in the measured order, where the mark was 75% and chance gives 50%. Those cases rest on seven slabs, and no other ligand or sort of surface was tested.", "A search with twice the effort and another seed led DFT to a form of one of the changed surfaces over 0.1 eV lower in 11 of 46 repeated cases (by up to 1.33 eV). Those repeats were made without any deeper search. On halides, slabs with 1.5 to 2.1 times the atoms changed 12 cases' energies by 0.076 eV on average (2.1% of their mean size), and by at most 0.22. VASP, on the same structures and where it found the same total moments, changed 26 cases' energies by 0.035 eV on average (1.3% of their mean size), and by at most 0.18. A finer k-mesh changed 24 cases' energies by 0.007 eV on average (0.2% of their mean size), and by at most 0.08.", "With two or more ligands on the atom, one search alone can miss a far lower form. ", "Molecules and crystals passed our check of the changes between like cases, against measured or tabulated enthalpies, which include the vibrations that these energies lack. r²SCAN+rVV10's mean errors, with their shares of the enthalpies' mean size, were 0.17 eV (5%) for 19 sublimations of halides, 0.10 eV (9%) for 13 gaseous dimers and adducts, 0.31 eV (33%) for 9 gas reactions that each exchange two to four F for Cl (half of it from InF₃ alone) and 0.33 eV (35%) for 4 reactions that form gaseous acetylacetonates. In the first two groups its values mostly lie above the enthalpies. On r²SCAN+rVV10's structures the four shares were 4, 8, 50 and 52% in HSE06-D3(BJ); 11, 10, 39 and 46% in rev-vdW-DF2; 43, 42, 41 and 53% in RPBE; 4, 5, 35 and 24% in ωB97M-V.", "Energies are electronic ones, extrapolated to no smearing, with no zero-point, thermal or entropy terms and no spin–orbit coupling. They hold for this slab and coverage, and the slab's size wasn't varied for this case.", "These are differences between minima. No barrier was calculated, nor any decomposition of the ligands, and each gas is the one written molecule, though some would condense or form larger ones."], "values": [{"quantity": "energy for the atom to leave as its plain halide", "definition": "[the starting surface] → [the surface without its Cd atom and 2 F] + CdF₂", "eV": {"r²SCAN+rVV10": 4.79, "HSE06-D3(BJ)": 4.23, "rev-vdW-DF2": 3.79, "RPBE": 2.42, "ωB97M-V": 4.73}, "agreement": "The 4 methods with dispersion agree on the sign, and span 1.00 eV, or 21% of r²SCAN+rVV10's value. RPBE, without dispersion, has the same sign as r²SCAN+rVV10."}, {"quantity": "energy of the whole removal from this site", "definition": "[the starting surface] + 2 H₂ → [the surface without its Cd atom and 2 F] + CdH₂ + 2 HF", "eV": {"r²SCAN+rVV10": 5.25, "HSE06-D3(BJ)": 4.36, "rev-vdW-DF2": 4.21, "RPBE": 2.79, "ωB97M-V": 5.0}, "agreement": "The 4 methods with dispersion agree on the sign, and span 1.04 eV, or 20% of r²SCAN+rVV10's value. RPBE, without dispersion, has the same sign as r²SCAN+rVV10."}, {"quantity": "energy of the whole removal from the bulk crystal", "definition": "[one Cd atom's share of the bulk crystal] + 2 H₂ → CdH₂ + 2 HF", "eV": {"r²SCAN+rVV10": 3.78, "HSE06-D3(BJ)": 3.09, "rev-vdW-DF2": 2.96, "RPBE": 1.88, "ωB97M-V": 3.48}, "agreement": "The 4 methods with dispersion agree on the sign, and span 0.82 eV, or 22% of r²SCAN+rVV10's value. RPBE, without dispersion, has the same sign as r²SCAN+rVV10."}, {"quantity": "energy of the whole removal from this site by that reagent", "definition": "[the starting surface] + 2 SiH₄ → [the surface without its Cd atom and 2 F] + CdH₂ + 2 SiH₃F", "eV": {"r²SCAN+rVV10": 2.94, "HSE06-D3(BJ)": 2.36, "rev-vdW-DF2": 2.01, "RPBE": 0.85, "ωB97M-V": 2.79}, "agreement": "The 4 methods with dispersion agree on the sign, and span 0.93 eV, or 32% of r²SCAN+rVV10's value. RPBE, without dispersion, has the same sign as r²SCAN+rVV10."}], "notes": ["DFT gave no minimum for the Cd atom with 2 H on it. As it relaxed the proposed forms, a ligand was no longer bonded to the reacting atom. So the values that need it aren't given.", "In the search for the surface with 1 H on its Cd atom and 1 F fewer, the learned potential met a form 3.02 eV below its own lowest, in which a ligand broke up or bonded to another atom than a metal's, and which DFT didn't calculate. That form was passed over, so the state may be metastable."], "states": {"about": "All of these are r²SCAN+rVV10's, unless a key names another method. An atom's number is its place in the cell, and a bonded neighbour is any atom within about 1.3 times the sum of the covalent radii. A slab's gap and edges are those of the whole thin slab at its k-points, surface states and underside included, so they aren't the material's own. Where a molecule has no bound empty level, its LUMO is a state of its box. The dipole is the whole cell's, and is positive where its positive end is on top. Numbers differ from state to state. Positions are those of the reacting atom, its ligands and their bonded neighbours, or of the atoms around a vacancy, with the vacuum along +z.", "each": [{"state": "the starting surface", "formula": "Cd₃₆F₇₂", "bonded_neighbours_Å": {"Cd30": "F82 2.32, F85 2.32, F83 2.33, F94 2.33, F49 2.33, F80 2.33, F92 2.33"}, "bonds_that_tie_it_to_the_surface_Å": {"Cd30": [2.32, 2.32, 2.33, 2.33, 2.33, 2.33, 2.33]}, "bader_charges_e": {"Cd30": 1.53}, "gap_eV": {"r²SCAN+rVV10": 3.99, "HSE06-D3(BJ)": 5.39}, "band_edges_from_the_vacuum_eV": {"r²SCAN+rVV10": {"highest_filled": -8.62, "lowest_empty": -4.63}, "HSE06-D3(BJ)": {"highest_filled": -9.58, "lowest_empty": -4.19}}, "dipole_e_Å": 0.01, "positions_Å": "Cd30 3.29 5.69 13.00; F49 1.09 5.69 12.21; F80 3.29 5.69 10.67; F82 4.38 3.79 12.22; F83 4.38 7.59 12.22; F85 2.19 7.59 13.78; F92 2.18 3.79 13.78; F94 5.47 5.69 13.78"}, {"state": "the surface with 1 H on its Cd atom and 1 F fewer", "formula": "Cd₃₆HF₇₁", "other_starts_relaxed_by_dft_lie_higher_by_eV": [0.0, 0.09, 0.09], "bonded_neighbours_Å": {"Cd30": "H108 2.02, F82 2.35, F93 2.35, F80 2.35, F83 2.36, F49 2.37, F91 2.40"}, "bonds_that_tie_it_to_the_surface_Å": {"Cd30": [2.35, 2.35, 2.35, 2.36, 2.37, 2.4]}, "ligands'_bonds_to_metal_atoms_Å": ["H: H108–Cd7 2.03, H108–Cd30 2.02"], "rise_from_its_starting_place_Å": 0.05, "bader_charges_e": {"Cd30": 1.39, "H108": -0.42}, "gap_eV": {"r²SCAN+rVV10": 2.82, "HSE06-D3(BJ)": 3.75}, "dipole_e_Å": 0.04}, {"state": "H₂", "formula": "H₂", "bonded_neighbours_Å": {"H1": "H2 0.74"}, "bader_charges_e": {"H1": 0.0, "H2": 0.0}}, {"state": "HF", "formula": "HF", "bonded_neighbours_Å": {"H1": "F2 0.92"}, "bader_charges_e": {"H1": 0.72, "F2": -0.72}}, {"state": "the surface without its Cd atom and 2 F", "formula": "Cd₃₅F₇₀", "other_starts_relaxed_by_dft_lie_higher_by_eV": [0.18, 0.27], "bonded_neighbours_Å": {"F79": "Cd29 2.22, Cd6 2.25, Cd28 2.25", "F82": "Cd30 2.22, Cd7 2.22, Cd29 2.38", "F48": "Cd24 2.19, Cd23 2.25, Cd6 2.33", "F81": "Cd34 2.19, Cd32 2.25, Cd28 2.33", "F90": "Cd32 2.18, Cd23 2.18", "Cd23": "F90 2.18, F48 2.25, F88 2.33, F73 2.34, F49 2.37, F78 2.39", "Cd32": "F90 2.18, F81 2.25, F93 2.33, F83 2.34, F80 2.37, F78 2.39", "Cd7": "F82 2.22, F44 2.24, F71 2.24, F86 2.27, F45 2.28, F91 2.31"}, "gap_eV": {"r²SCAN+rVV10": 3.49, "HSE06-D3(BJ)": 4.94}, "dipole_e_Å": 0.08, "positions_Å": "Cd7 3.45 9.62 12.95; Cd23 0.04 3.79 13.03; Cd32 3.27 1.93 13.03; F48 0.89 5.75 12.31; F79 3.29 5.69 10.60; F81 4.53 3.65 12.31; F82 4.47 7.74 12.34; F90 1.91 3.31 14.03"}, {"state": "CdH₂", "formula": "CdH₂", "bonded_neighbours_Å": {"Cd1": "H2 1.67, H3 1.67"}, "bader_charges_e": {"Cd1": 0.63, "H2": -0.32, "H3": -0.32}, "homo_lumo_gap_eV": {"r²SCAN+rVV10": 5.9, "HSE06-D3(BJ)": 6.26}, "positions_Å": "Cd1 8.01 8.00 8.00; H2 7.46 8.21 9.57; H3 8.55 7.79 6.43"}, {"state": "CdF₂", "formula": "CdF₂", "bonded_neighbours_Å": {"Cd1": "F3 1.92, F2 1.92"}, "bader_charges_e": {"Cd1": 1.34, "F3": -0.67}}, {"state": "SiH₄", "formula": "SiH₄", "bonded_neighbours_Å": {"Si1": "H2 1.48, H4 1.48, H3 1.48, H5 1.48"}, "bader_charges_e": {"Si1": 2.77, "H5": -0.69}}, {"state": "SiH₃F", "formula": "SiH₃F", "bonded_neighbours_Å": {"Si1": "H3 1.48, H2 1.48, H4 1.48, F5 1.60"}, "bader_charges_e": {"Si1": 2.96, "H4": -0.7, "F5": -0.87}}]}, "run_times": ["r²SCAN+rVV10 relaxation in our DFT code, with the learned potential PET-MAD choosing the steps, 15 runs (105 to 108 atoms): 30 to 472 s each on 16 vCPUs (AMD EPYC, Intel Xeon).", "r²SCAN+rVV10 single point in our DFT code, with a search for lower electronic states, 15 runs (105 to 108 atoms): 50 to 231 s each on 16 vCPUs (AMD EPYC, Intel Xeon).", "search for low forms with the learned potential PET-MAD and D3(BJ), 7 runs (105 to 108 atoms): 968 to 3,679 s each on 16 vCPUs (AMD EPYC, Intel Xeon).", "search for low forms with the learned potential PET-MAD and D3(BJ) (108 atoms): 2,340 s on 32 vCPUs (AMD EPYC).", "rev-vdW-DF2 single point in our DFT code, with a search for lower electronic states, 4 runs (105 to 108 atoms): 38 to 76 s each on 16 vCPUs (AMD EPYC, Intel Xeon 6975P-C).", "RPBE single point in our DFT code, with a search for lower electronic states, 4 runs (105 to 108 atoms): 29 to 67 s each on 16 vCPUs (AMD EPYC, Intel Xeon 6975P-C).", "HSE06-D3(BJ) single point in our DFT code, with a search for lower electronic states, 3 runs (105 to 108 atoms): 15 to 16 s each on one H200.", "ωB97M-V single point in our DFT code, with a search for lower electronic states, 3 runs (105 to 108 atoms): 32 to 40 s each on one H200.", "HSE06-D3(BJ) single point in our DFT code, with a search for lower electronic states (108 atoms): 16 s on one H100.", "ωB97M-V single point in our DFT code, with a search for lower electronic states (108 atoms): 41 s on one H100.", "search for a molecule's low forms with the learned potential OrbMol-v2, 6 runs (2 to 5 atoms): 8 to 16 s each on 8 vCPUs (AMD EPYC).", "r²SCAN+rVV10 relaxation of a molecule in our DFT code, with the learned potential OrbMol-v2 choosing the steps, 6 runs (2 to 5 atoms): 10 to 37 s each on 16 vCPUs (AMD EPYC).", "r²SCAN+rVV10 single point of a molecule in our DFT code, with a search for lower electronic states, 6 runs (2 to 5 atoms): 32 to 86 s each on 8 vCPUs (AMD EPYC).", "rev-vdW-DF2 single point of a molecule in our DFT code, with a search for lower electronic states, 6 runs (2 to 5 atoms): 16 to 39 s each on 8 vCPUs (AMD EPYC).", "RPBE single point of a molecule in our DFT code, with a search for lower electronic states, 6 runs (2 to 5 atoms): 8 to 14 s each on 8 vCPUs (AMD EPYC).", "HSE06-D3(BJ) single point of a molecule in our DFT code, with a search for lower electronic states, 6 runs (2 to 5 atoms): 19 to 42 s each on 8 vCPUs (AMD EPYC).", "ωB97M-V single point of a molecule in our DFT code, with a search for lower electronic states, 6 runs (2 to 5 atoms): 61 to 215 s each on 8 vCPUs (AMD EPYC).", "r²SCAN+rVV10 single point of the bulk crystal in our DFT code, with a search for lower electronic states (3 atoms): 3 s on 16 vCPUs (AMD EPYC).", "rev-vdW-DF2 single point of the bulk crystal in our DFT code, with a search for lower electronic states (3 atoms): 5 s on 16 vCPUs (AMD EPYC).", "RPBE single point of the bulk crystal in our DFT code, with a search for lower electronic states (3 atoms): 4 s on 16 vCPUs (AMD EPYC).", "HSE06-D3(BJ) single point of the bulk crystal in our DFT code, with a search for lower electronic states (3 atoms): 40 s on 16 vCPUs (AMD EPYC).", "ωB97M-V single point of the bulk crystal in our DFT code, with a search for lower electronic states (3 atoms): 17 s on one H200."]}